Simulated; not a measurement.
{"formula": "Fe4Zn", "space_group": "I4/m", "property": "magnetocrystalline anisotropy and orbital moments", "method": {"name": "r²SCAN with spin–orbit coupling, in the projected form, by second variation, summed by tetrahedra, without the spins' canting", "program": "dft", "known_error": "On 20 ferromagnetic metals in our tests, given their measured structures and orders, it had the measured easy direction for 16 and the anisotropy constant within a factor of two for 10, but another order can reverse its sign. r²SCAN has no unique form for spins that can tilt. On 60 random magnets with small cells, in the DFT code but with smearing, older PAW data and coarser k-meshes, the spin–orbit part in its multicollinear form, which we trust less, differed from the projected form's by a median of 21%, and had the other sign for 6."}, "notes": ["The anisotropy is for 0 K, and includes the dipolar energy. We haven't tested the orbital moments against measurements.", "The remaining notes are on the crystal's structure and ground state.", "r²SCAN puts the magnetic metals Cr, Fe and Co too low in energy beside many of their compounds, so one that has been made can seem unstable, most of all where that element is among its competing phases.", "r²SCAN can give a metal moments that are too large, or that the real one lacks, and can choose the wrong order."], "caution": "The crystal's structure or ground state is in some doubt; see the notes after the results.", "values": {"anisotropy_constant_MJ_per_m3": -1.3, "anisotropy_energy_meV_per_magnetic_atom": -0.12, "easy_plane_at_right_angles_to": "c", "direction_is_clear_of_the_k_point_error": true, "field_that_turns_it_out_of_the_plane_T": 1.6, "spin_magnetisation_T": 2.04, "orbital_moments_μB": {"spins along c": {"Fe": 0.047, "Zn": -0.003}, "spins along a": {"Fe": 0.05, "Zn": -0.003}}}, "structure": {"cell": {"a": 6.367, "c": 2.995}, "sites": [["Fe", "8h", 0.1944, 0.399, 0], ["Zn", "2a", 0, 0, 0]], "relaxed_in": "r²SCAN", "starting_structure": "a calculated one from the Alexandria database"}, "ground_state": {"method": "r²SCAN", "program": "dft", "energy_above_hull_meV_per_atom": 31, "magnetic_order": "ferromagnetic"}, "notes_on_the_results": {"notes": ["Spin–orbit coupling is added to the collinear state by second variation. In r²SCAN the spin moments within atomic spheres are Fe 2.82, Zn −0.09 μB.", "The spins lie in the plane at right angles to c. Along c they cost 0.123 meV per magnetic atom more, so K = −1.30 MJ/m³, to within about 0.02 from the k-points and how they are summed.", "In meV per magnetic atom, the energy along a less that along c is made of −0.130 from spin–orbit coupling in second variation with smearing, −0.004 from removing the smearing and +0.011 from the dipolar fields between the atoms (without a sample's shape). Half the change in each element's spin–orbit energy is Fe −0.132, Zn +0.004. That splits what two elements cause together equally between them, and would add up to the first part if second order were exact.", "Orbital moments are means over a site's atoms, projected on orthogonalised (Löwdin) atomic orbitals, in second variation, and positive where parallel to the atom's spin.", "As a magnet it has no easy axis, and so no magnetic hardness.", "The dipolar part is summed over the spin density of the run without spin–orbit coupling. It leaves out each atom's field on itself, taking an atom to be all the points that lie nearest to it. With touching spheres as the atoms, it would be +0.010 meV per magnetic atom, in place of +0.011.", "In its projected form, r²SCAN sees the spin density only along the direction that is being tested, so a tilt of the spins away from that direction has no exchange field. Symmetry lets the spins cant when they lie along some of these directions. The projected form leaves out the energy of that canting, which can exceed the whole anisotropy, and reverse its sign.", "The finest k-mesh has 5,184 points. The directions' energies are summed on it by tetrahedra, which have no smearing but converge more slowly with the k-mesh. The density, the spin and orbital moments and the elements' shares have a Gaussian smearing of 0.1 eV. The PAW data and the cutoff, of 561 eV, are the defaults of the DFT code.", "The remaining notes are on the crystal's structure and ground state.", "The crystal's relaxation moved far from the starting structure."]}, "run_times": {"this_property": ["r²SCAN single point (5 atoms, 648 k-points, spin-polarised): 21 s on 4 vCPUs (Intel Xeon).", "NumPy and SciPy, dipolar sum over the spin density: 4 s on 4 vCPUs (Intel Xeon).", "r²SCAN single point with force-theorem magnetic anisotropy, continued from the converged state (5 atoms, 648 k-points, 5,184-point k-mesh for the non-self-consistent bands, spin-polarised): 3.2 min on 4 vCPUs (Intel Xeon).", "Together these used 14 vCPU-minutes."]}}